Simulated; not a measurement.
{"subject": "A step of wet etching: the Ti–O bond of Ti(OH)₃–OTi(OH)₃, attacked in water by OH⁻, with 2 further water molecules", "context": "The cluster is a free molecule that stands for one site of TiO₂, with no lattice to hold it. A metal starts with at most four neighbours here, fewer than it has in many solids, and so may react far more easily than its film. Its levels include its uptake of water, which is taken to be fast, so they aren't like for like with a nonmetal's. It can take up only the case's own few waters, which it shares with any second metal, so it may still have too few. The etchant is met in TMAH, KOH and ammonia baths. Clusters and etchants are crossed systematically, so this needn't be a workable etch, and one step's rate isn't a film's etch rate.", "cluster_smiles": "[OH][Ti]([OH])([OH])[O:2][Ti:1]([OH])([OH])[OH]", "etchant_smiles": "[OH-:3]", "numbered_atoms": "1 is the centre, 2 leaves it, and 3 or an atom like it attacks. Protons on N, O, S and halogens are free to move, so the names are of the starting forms.", "total_charge": -1, "method": {"search": "A learned potential (OrbMol-v2), with a correction for the solvent that we fitted to DFT, searched at random for the complexes, intermediates and saddles, with protons passing directly or by way of the other molecules. It kept only paths on which the named etchant breaks the named bond, though a water may bind the centre too, and which leave the cluster's other bonds whole. So an attack by another of the molecules, on another bond or on a capping group may be faster. It also left out structures with a further bridge to a metal, which can be much lower. Most of that search ran on a quicker network that we taught to copy the potential, which then refined the lowest. A second search tried more of the waters on each metal, and other ways of sharing them and their protons, at the minima and saddles of the likelier paths, and a third did so again at those that then seemed to decide the barrier. DFT converged those that seemed clearly lower, and ωB97M-V chose among them. B3LYP-D4 binds each of a metal's ligands about 10 kJ/mol more weakly than ωB97M-V. That, and its liking for H₃O⁺, were then allowed for in choosing those forms, the paths and the side wells. All structures are closed shells, so no path by way of radicals, or of the solid's own electrons and holes, was searched.", "structures_and_vibrations": "B3LYP-D4 in PySCF, in a C-PCM continuum of water with SMD's radii (but at least 2 Å for metals), then converged the lowest candidates, followed each saddle downhill to both its ends by relaxations in short steps, and gave the vibrations, by differences of its forces. Its basis is def2-SVP on H to F, and def2-TZVP on heavier atoms without the main groups' f functions, with diffuse functions on N, chalcogens and halogens. Every structure, vibration and energy here is from DFT or beyond. ", "energies": "Final energies are single points by PySCF, in the def2-TZVPD basis with density fitting, in SMD's continuum of water at 25 °C, with SMD18's radii for Br and I and at least 2 Å for each metal. Elements past Kr have def2's scalar-relativistic core potentials, and there is no other relativity, no spin–orbit coupling and no counterpoise correction. The second continuum is C-PCM, with 1.2 times the van der Waals radii (1.32 Å for H, and at least 2.4 Å for metals) and no surface tensions. The values in a vacuum are on the same structures. There most ions with two or more negative charges don't bind their last electrons, which only the basis holds in. CCSD(T) is a composite estimate of its basis limit in a vacuum, with ωB97M-V's solvation energy added: Hartree–Fock in quadruple zeta, MP2's correlation extrapolated from triple and quadruple zeta (both by PySCF), and Psi4's DLPNO-CCSD(T) less its local MP2 in triple zeta, with its normal cut-offs, but for a tight one on pairs and looser ones on triples. The bases are jun-cc-pV(n+d)Z for H, B to F and Al to Cl, cc-pwCVnZ for the d block, and aug-cc-pwCVnZ less its highest diffuse shell for the heavier p block, with core potentials from Cu on. The d block's outer cores and the heavier p block's d shells are correlated, and other cores are frozen. On 14 small reactions of ours, the local approximation was 0.014 eV (0.6% of their mean size) from canonical CCSD(T) on average, and at most 0.04 eV (3%), and bound every complex a little too weakly.", "charges_and_bond_orders": "Charges, Wiberg's bond orders (both in intrinsic atomic orbitals) and frontier levels are ωB97M-V's in SMD. Atoms are numbered by their lines in that point's own structure, and angles are in degrees.", "free_energies": "A free energy adds to each method's energy the zero-point and thermal terms of a rigid rotor and harmonic oscillator, with Grimme's free-rotor entropy for soft modes, at 1 mol/L. Each state is the lowest arrangement that was found for it, with no symmetry number or entropy of conformers, so values are for one bond. Changes of conformer and of hydrogen bonds, the moves of protons away from an intermediate's centre or within the reactants' and products' complexes, and a metal's uptake of water are all taken to be fast.", "barriers_and_rates": "The barrier is the largest rise in free energy along the path, from the separate reactants, their complex, or any intermediate that is reached before that rise's top. B3LYP-D4, with estimated thermal terms, judges which minima off the path are so reached. But where such a minimum seemed deep enough to raise the barrier, and its way in lay within about 30 kJ/mol of that top, ωB97M-V at 25 °C settles it for all methods. Every method's barrier is along the path that is lowest by ωB97M-V, which needn't be its own lowest. Rates are Eyring's, with no tunnelling or recrossing. The continuum is that of pure water at 25 °C at every temperature, which is a rough stand-in for a hot or concentrated bath, and its own entropy is counted in the energy. Bringing molecules together costs a gas's entropy here, so a barrier from the separate reactants probably grows too fast with temperature, by roughly 15 kJ/mol in 100 K, and these rates give no reliable activation energy."}, "known_errors": "These calculations missed their check against measurements, in every method. On 31 measured rates of molecules in water, ωB97M-V's barriers are 13 kJ/mol (17%) off on average, which is over a hundredfold in rate. It orders 49 of 53 clearly different pairs of molecules' rates rightly, but its differences are about as far off as the measured ones are large. Against 19 etch rates of Si, Ge and their compounds, each taken as one site's barrier, it's 27 kJ/mol (30%) off, and orders only 16 of 21 clear pairs rightly, so it doesn't predict selectivities. Its 22 activation energies are 30 kJ/mol (51%) too low on average. No molecule tested an oxidation, fluoride's attack on Si, or any bond of Si or Ge but Si–O, and nothing tested HfO₂, ZrO₂, a low-k film or any III–V compound but AlN. For metals, ωB97M-V's barriers are 15 kJ/mol (29%) too low on average for eight exchanges on dissolved Al and Ga. Against nine etch rates of metals' oxides they are 44 (54%) too low, and order only 8 of 14 clear pairs rightly. Water's own path also runs in such a bath, so a barrier above water's doesn't mean that this etchant slows the step. In our own tests, three new searches in place of the one, with an earlier and less thorough way of following them up, moved 102 barriers by 4 kJ/mol (6%) on average, 13 of them by over 10, and by at most 26. Converging and vibrating the structures again in a triple-zeta basis on every atom moved 21 smaller cases' barriers by 1.2 kJ/mol (1.4%) on average, and by at most 4. The forces leave out the grid's response. Adding it, on a finer grid, moved 34 structures' free energies by 0.3 kJ/mol on average (0.4% of a typical barrier), and by at most 3.", "separate_reactants": {"about": "The zero of every level is the cluster alone at 1 mol/L, and the etchant together with its waters at 1 mol/L, each in the continuum. Its metal has taken up no more water there, so the other levels include any that it then binds.", "cluster": {"centre": "Ti6", "centre's_charge": 1.53, "centre's_neighbours": [{"atoms": "Ti6–O5", "group": "O(Ti), which leaves", "length_ang": 1.803, "bond_order": 0.99, "charge": -0.75, "hydrogen_bonds_accepted": 0}, {"atoms": "Ti6–O7", "group": "OH", "length_ang": 1.813, "bond_order": 0.99, "charge": -0.79, "hydrogen_bonds_accepted": 0, "angle_from_the_leaving_atom": 113}, {"atoms": "Ti6–O8", "group": "OH", "length_ang": 1.843, "bond_order": 0.87, "charge": -0.8, "hydrogen_bonds_accepted": 1, "angle_from_the_leaving_atom": 102}, {"atoms": "Ti6–O9", "group": "OH", "length_ang": 1.822, "bond_order": 0.96, "charge": -0.8, "hydrogen_bonds_accepted": 0, "angle_from_the_leaving_atom": 112}], "highest_filled_eV": -11.124, "lowest_empty_eV": 0.459}, "etchant_with_its_waters": {"molecules": "OH⁻ + 2 H₂O", "highest_filled_eV": -9.597}}, "mechanism": "hydrolysis, in which the metal's uptake of water isn't counted as a step of its own", "lowest_path_found": [{"point": "the reactants' complex", "molecules": "Ti₂H₅O₇⁻ + 3 H₂O", "free_energy_at_25_C_kJ_per_mol": {"ωB97M-V": -52.8, "PBE0-D3(BJ)": -55.2, "r²SCAN-D4": -59.1, "LC-ωPBE-D3(BJ)": -49.7, "ωB97M-V in C-PCM": -67.6}, "energy_without_thermal_terms_by_ωB97M-V_kJ_per_mol": -140.9, "centre": "Ti6", "centre's_charge": 1.43, "centre's_neighbours": [{"atoms": "Ti6–O5", "group": "O(Ti), which leaves", "length_ang": 1.879, "bond_order": 0.74, "charge": -0.8, "hydrogen_bonds_accepted": 0}, {"atoms": "Ti6–O7", "group": "O", "length_ang": 1.696, "bond_order": 1.56, "charge": -0.8, "hydrogen_bonds_accepted": 2, "angle_from_the_leaving_atom": 109}, {"atoms": "Ti6–O8", "group": "OH", "length_ang": 1.86, "bond_order": 0.86, "charge": -0.85, "hydrogen_bonds_accepted": 0, "angle_from_the_leaving_atom": 109}, {"atoms": "Ti6–O9", "group": "OH", "length_ang": 1.891, "bond_order": 0.75, "charge": -0.85, "hydrogen_bonds_accepted": 1, "angle_from_the_leaving_atom": 109}]}, {"point": "saddle 1", "what": "Between the two ends of its descents, Ti6–O5 breaks.", "unstable_mode_per_cm": "73i", "that_mode_mostly_changes": ["O5–Ti6"], "free_energy_at_25_C_kJ_per_mol": {"ωB97M-V": -15.7, "PBE0-D3(BJ)": -11.3, "r²SCAN-D4": -14.9, "LC-ωPBE-D3(BJ)": -13.6, "ωB97M-V in C-PCM": -27.7}, "energy_without_thermal_terms_by_ωB97M-V_kJ_per_mol": -96.3, "centre": "Ti6", "centre's_charge": 1.5, "centre's_neighbours": [{"atoms": "Ti6–O5", "group": "OH(Ti), which leaves", "length_ang": 3.025, "bond_order": 0.06, "charge": -0.85, "hydrogen_bonds_accepted": 0}, {"atoms": "Ti6–O7", "group": "OH", "length_ang": 1.805, "bond_order": 0.99, "charge": -0.79, "hydrogen_bonds_accepted": 1, "angle_from_the_leaving_atom": 78}, {"atoms": "Ti6–O8", "group": "OH", "length_ang": 1.847, "bond_order": 0.89, "charge": -0.83, "hydrogen_bonds_accepted": 0, "angle_from_the_leaving_atom": 72}, {"atoms": "Ti6–O9", "group": "OH", "length_ang": 1.836, "bond_order": 0.95, "charge": -0.8, "hydrogen_bonds_accepted": 0, "angle_from_the_leaving_atom": 176}, {"atoms": "Ti6–O12", "group": "OH", "length_ang": 1.81, "bond_order": 0.99, "charge": -0.82, "hydrogen_bonds_accepted": 0, "angle_from_the_leaving_atom": 75}]}, {"point": "the products' complex", "molecules": "TiH₃O₄⁻ + TiH₄O₄ + 2 H₂O", "free_energy_at_25_C_kJ_per_mol": {"ωB97M-V": -28.1, "PBE0-D3(BJ)": -29.6, "r²SCAN-D4": -29.7, "LC-ωPBE-D3(BJ)": -28.4, "ωB97M-V in C-PCM": -39.5}, "energy_without_thermal_terms_by_ωB97M-V_kJ_per_mol": -107.6, "centre": "Ti6", "centre's_charge": 1.52, "centre's_neighbours": [{"atoms": "Ti6–O5", "group": "OH(Ti), which leaves", "length_ang": 3.764, "bond_order": 0, "charge": -0.84, "hydrogen_bonds_accepted": 1}, {"atoms": "Ti6–O7", "group": "OH", "length_ang": 1.824, "bond_order": 0.93, "charge": -0.82, "hydrogen_bonds_accepted": 1}, {"atoms": "Ti6–O8", "group": "OH", "length_ang": 1.808, "bond_order": 1.01, "charge": -0.82, "hydrogen_bonds_accepted": 0}, {"atoms": "Ti6–O9", "group": "OH", "length_ang": 1.84, "bond_order": 0.93, "charge": -0.82, "hydrogen_bonds_accepted": 0}, {"atoms": "Ti6–O12", "group": "OH", "length_ang": 1.812, "bond_order": 0.99, "charge": -0.82, "hydrogen_bonds_accepted": 0}], "imaginary_modes_counted_as_real_per_cm": ["36i"]}], "barrier": {"at_25_C_kJ_per_mol": {"ωB97M-V": 37.1, "PBE0-D3(BJ)": 44.0, "r²SCAN-D4": 44.1, "LC-ωPBE-D3(BJ)": 36.1, "ωB97M-V in C-PCM": 39.9}, "range_over_the_methods_kJ_per_mol": 8.0, "that_range_as_percent_of_ωB97M-V's_barrier": 22, "by_ωB97M-V_it_runs": "from the reactants' complex to saddle 1", "its_parts_by_ωB97M-V_kJ_per_mol": {"energy_in_a_vacuum": 76.8, "the_continuum": -32.1, "zero_point_energy": -7.7, "thermal_enthalpy": 0.2, "minus_T_times_entropy": -0.1}, "the_same_rise_by_the_structures'_B3LYP-D4_kJ_per_mol": 42.2}, "rates": [{"celsius": 25, "barrier_by_ωB97M-V_kJ_per_mol": 37.1, "log10_of_the_rate_per_second_with_1_mol_per_L_of_etchant": {"ωB97M-V": 6.3, "PBE0-D3(BJ)": 5.1, "r²SCAN-D4": 5.1, "LC-ωPBE-D3(BJ)": 6.5, "ωB97M-V in C-PCM": 5.8}}, {"celsius": 80, "barrier_by_ωB97M-V_kJ_per_mol": 37.1, "log10_of_the_rate_per_second_with_1_mol_per_L_of_etchant": {"ωB97M-V": 7.4, "PBE0-D3(BJ)": 6.4, "r²SCAN-D4": 6.3, "LC-ωPBE-D3(BJ)": 7.5, "ωB97M-V in C-PCM": 7.0}}], "net_reaction": {"about": "That bond's reaction with the neutral reagent, between separate molecules in the continuum with no explicit water, each at 1 mol/L but for water, which is pure. Against eight measured equilibria, ωB97M-V's net reactions are 28 kJ/mol (109%) too favourable for the four in which HF replaces a borate's OH, and 6 (47%) off on average for the rest.", "smiles": "O + [OH][Ti]([OH])([OH])[O][Ti]([OH])([OH])[OH] >> [OH][Ti]([OH])([OH])[OH] + [OH][Ti]([OH])([OH])[OH]", "free_energy_at_25_C_kJ_per_mol": {"ωB97M-V": 10.6, "PBE0-D3(BJ)": 14.3, "r²SCAN-D4": 14.1, "LC-ωPBE-D3(BJ)": 12.0, "CCSD(T)": 25.3, "ωB97M-V in C-PCM": 9.7}, "energy_without_thermal_terms_by_ωB97M-V_kJ_per_mol": 41.7}, "starts_in_the_search": 11091, "series": ["M(OH)₃–OM(OH)₃, in which what changes is the element M", "Ti(OH)₃–OTi(OH)₃ with each etchant"], "structures_ang": {"the separate cluster": ["O -1.790 0.089 1.139", "Ti -1.067 1.429 0.166", "O -0.587 2.858 1.194", "O -2.197 2.038 -1.131", "O 0.405 0.627 -0.563", "Ti 1.207 -0.985 -0.468", "O 2.856 -0.917 0.282", "O 0.030 -1.947 0.574", "O 1.415 -1.752 -2.107", "H -1.312 -0.775 1.121", "H -0.229 2.789 2.094", "H -2.827 1.477 -1.610", "H 3.134 -0.312 0.989", "H 0.258 -2.747 1.076", "H 0.703 -1.872 -2.757"], "the reactants' complex": ["O 1.543 -3.371 -0.771", "Ti 0.966 -1.781 -0.031", "O -0.553 -2.006 0.977", "O 2.297 -1.157 1.040", "O 0.572 -0.580 -1.288", "Ti -0.059 1.184 -1.437", "O -1.415 1.361 -0.434", "O -0.470 1.531 -3.218", "O 1.267 2.367 -0.791", "O 1.870 1.432 1.758", "O -2.818 -0.965 -0.147", "O -0.781 0.669 2.182", "H 1.007 -3.918 -1.365", "H -1.427 -1.738 0.587", "H 2.250 -0.206 1.337", "H 1.746 1.832 0.865", "H -1.348 1.820 -3.509", "H 2.056 2.494 -1.343", "H 0.946 1.222 2.035", "H -3.522 -0.822 0.503", "H -2.393 -0.076 -0.268", "H -0.672 -0.289 2.025", "H -1.064 0.998 1.295"], "saddle 1": ["O -0.480 2.365 -1.348", "Ti 1.128 1.379 -1.148", "O 1.697 1.433 0.679", "O 2.318 1.982 -2.147", "O 0.758 -0.419 -1.538", "Ti -0.095 -1.961 0.920", "O -1.439 -0.773 0.728", "O 0.078 -3.163 -0.472", "O -0.606 -3.002 2.343", "O -0.649 1.553 2.212", "O -2.537 0.635 -1.245", "O 1.466 -1.172 1.385", "H -0.543 3.123 -1.948", "H 2.521 1.871 0.937", "H -1.039 0.758 1.797", "H -1.845 -0.304 -0.057", "H 0.469 -2.842 -1.300", "H 0.053 -3.454 2.895", "H 0.220 1.621 1.759", "H -1.826 1.322 -1.354", "H -2.555 0.153 -2.086", "H 1.631 -0.209 1.192", "H 1.275 -0.895 -2.204"], "the products' complex": ["O -0.291 2.007 -1.375", "Ti 1.405 1.170 -1.376", "O 1.992 0.971 0.430", "O 2.499 2.080 -2.237", "O 1.217 -0.543 -2.157", "Ti -0.335 -2.012 0.940", "O -1.550 -0.702 1.313", "O -0.343 -2.251 -0.852", "O -0.716 -3.583 1.819", "O -0.093 1.581 2.235", "O -2.566 0.750 -0.692", "O 1.315 -1.452 1.438", "H -0.435 2.856 -1.818", "H 2.845 1.335 0.711", "H -0.652 0.804 2.027", "H -1.993 -0.181 0.584", "H 0.237 -1.656 -1.412", "H -1.616 -3.921 1.954", "H 0.672 1.464 1.631", "H -1.752 1.257 -0.960", "H -3.191 1.421 -0.377", "H 1.642 -0.568 1.115", "H 1.710 -0.827 -2.941"]}, "run_times": ["search by a learned potential (OrbMol-v2) plus a model of solvation, 6 runs (8 to 23 atoms): 68 to 1,154 s each on 16 vCPUs (AMD EPYC, Intel Xeon).", "convergence of saddles, with the descents to their ends, by B3LYP-D4 in C-PCM water, in PySCF (23 atoms): 723 s on 8 vCPUs (AMD EPYC).", "relaxation of the lowest candidates by B3LYP-D4 in C-PCM water, in PySCF, 4 runs (15 to 23 atoms): 377 to 639 s each on 8 vCPUs (AMD EPYC, Intel Xeon).", "vibrations by B3LYP-D4 in C-PCM water, in PySCF, 4 runs (15 to 23 atoms): 313 to 1,063 s each on 16 vCPUs (AMD EPYC).", "def2-TZVPD single points in PySCF, in four functionals in SMD water, and in ωB97M-V also in C-PCM and a vacuum, 8 runs (3 to 23 atoms): 18 to 1,868 s each on 4 vCPUs (AMD EPYC, Intel Xeon).", "relaxation of the lowest candidates by B3LYP-D4 in C-PCM water, in PySCF, 3 runs (3 to 9 atoms): 17 to 163 s each on 4 vCPUs (AMD EPYC).", "vibrations by B3LYP-D4 in C-PCM water, in PySCF, 3 runs (3 to 9 atoms): 7 to 149 s each on 4 vCPUs (AMD EPYC).", "search by a learned potential (OrbMol-v2) plus a model of solvation, 2 runs (3 to 9 atoms): 10 to 205 s each on 4 vCPUs (AMD EPYC, Intel Xeon)."]}